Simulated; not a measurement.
{"formula": "Cs2PaOI5", "space_group": "I4mm", "property": "Bader charges", "method": {"name": "r²SCAN+rVV10, with Bader's analysis of the density", "program": "our DFT code", "known_error": "In our tests on over 100 crystals, our DFT code's and VASP's mean charges of an element differed by 0.01 e in the median, and by about 0.3 e at most, in perchlorates, where our DFT code's match a calculation with all the electrons."}, "notes": ["Sites are numbered by element in the order of the structure's list, and are given only where an element's atoms differ by 0.05 e or more.", "A Bader charge is not an oxidation state: in a salt it's usually smaller, and in an alloy it also counts how the atoms share the space.", "Our own script averages the atoms' charges, and gives any maximum of the density on a bond between two like atoms of a non-metal or metalloid to those atoms.", "The values leave out spin–orbit coupling.", "The remaining notes are on the crystal's structure and ground state.", "Few compounds of Pa have been made, so a missing competing phase is likelier than usual.", "Where empty 5f levels set the gap, that in r²SCAN+rVV10 can be far narrower than a hybrid functional's, and we haven't tested it against measurement.", "With spin–orbit coupling a gap in r²SCAN+rVV10 is usually too narrow, so it needn't be nearer the real one than the gap without."], "values": {"mean_charges_e": {"Cs": 0.85, "Pa": 2.42, "O": -1.04, "I": -0.62}, "charges_of_unlike_sites_e": {"I1": -0.55, "I2": -0.64}, "mean_basin_volumes_Å3": {"Cs": 42.1, "Pa": 20.2, "O": 23.3, "I": 51.8}}, "structure": {"cell": {"a": 8.48, "c": 11.019}, "sites": [["Cs", "4b", 0, 0.5, 0], ["Pa", "2a", 0, 0, 0.2341], ["O", "2a", 0, 0, 0.0692], ["I", "2a", 0, 0, 0.5058], ["I", "8c", 0.2544, 0.2544, 0.2512]], "relaxed_in": "r²SCAN+rVV10", "starting_structure": "a calculated one from the Alexandria database"}, "ground_state": {"method": "r²SCAN+rVV10", "program": "our DFT code", "energy_above_hull_meV_per_atom": 46, "magnetic_order": "none"}, "notes_on_the_results": {"notes": ["The basins leave out 2% of the cell, where the density is under 0.001 electrons per bohr³."]}, "run_times": {"this_property": ["Our DFT code, r²SCAN+rVV10 single point with Bader charges (9 atoms, 5×5×5 k-mesh): 55 s on 4 vCPUs (Intel Xeon)."]}}